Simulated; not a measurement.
{"formula": "TlTmSe2", "space_group": "R-3m", "property": "dielectric response", "method": {"name": "r²SCAN perturbation theory for the field, and r²SCAN+rVV10 finite displacements for the vibrations, at 0 K", "program": "our DFT code", "known_error": "In our tests against measurements, in r²SCAN, electronic permittivities of main-group and closed-shell compounds were typically 4% too high (65 crystals), and static ones from 20 to 40 were 16% off (20, mostly measured at room temperature), but no tested crystal had 4f in the core without being an oxide."}, "notes": ["In our tests on crystals that have gaps under 1.5 eV and no Pb or Bi, the electronic permittivity was up to 40% off.", "The indices and the reflectance, at normal incidence, hold well below the gap and above the vibrations, and the polarisability is by Clausius and Mossotti's relation. A single permittivity is a mean over directions, and the single index and the reflectance follow from the mean electronic permittivity. The principal indices are listed lowest first, and the birefringence is their spread.", "Tensors have x along a and y in the plane of a and b, and a Born tensor is that of the atom at its site's listed position, with a row for each direction of the field.", "The listed frequencies are harmonic, at Γ and transverse, with each degenerate set given once. Stability away from Γ wasn't calculated.", "The values leave out spin–orbit coupling.", "The remaining notes are on the crystal's structure and ground state.", "Tm is calculated as trivalent, with its 4f electrons held in the core, so their moment and levels are left out. Its PAW file is pslibrary's, regenerated with an added f projector that was set by agreement with VASP.", "Tm's empty 4f level may really lie below the conduction band, and narrow the gap.", "The gap in r²SCAN+rVV10 is typically 20 to 30% too narrow, by our tests.", "With spin–orbit coupling a gap in r²SCAN+rVV10 is usually too narrow, so it needn't be nearer the real one than the gap without.", "The ground state's values with spin–orbit coupling are our DFT code's without it, plus the changes that VASP finds in r²SCAN, since our DFT code can't add it with our PAW files that hold 4f electrons in the core."], "caution": "The crystal's structure or ground state is in some doubt; see the notes after the results.", "values": {"static_permittivity": 21.0, "electronic_permittivity": 7.44, "ionic_permittivity": 13.6, "refractive_index": 2.73, "principal_refractive_indices": [2.675, 2.675, 2.831], "birefringence": 0.155, "reflectance_below_the_gap": 0.215, "electronic_polarisability_Å3_per_formula_unit": 18.0, "static_permittivity_tensor": [[18.7, 0, 0], [0, 18.7, 0], [0, 0, 25.6]], "electronic_permittivity_tensor": [[7.16, 0, 0], [0, 7.16, 0], [0, 0, 8.01]], "born_charges_e": [{"site": "Tl", "mean": 2.21, "tensor": [[1.68, 0, 0], [0, 1.68, 0], [0, 0, 3.27]]}, {"site": "Tm", "mean": 3.7, "tensor": [[4.16, 0, 0], [0, 4.16, 0], [0, 0, 2.77]]}, {"site": "Se", "mean": -2.95, "tensor": [[-2.92, 0, 0], [0, -2.92, 0], [0, 0, -3.02]]}], "infrared_active_frequencies_cm-1": [43, 67, 128, 167], "permittivity_that_each_adds": [1.86, 4.9, 5.84, 0.96], "other_optical_frequencies_cm-1": [134, 170], "highest_polar_longitudinal_frequency_cm-1": 202}, "structure": {"cell": {"a": 4.073, "c": 23.109}, "sites": [["Tl", "3a", 0, 0, 0], ["Tm", "3b", 0, 0, 0.5], ["Se", "6c", 0, 0, 0.2342]], "relaxed_in": "r²SCAN+rVV10", "starting_structure": "a calculated one from the Materials Project"}, "ground_state": {"method": "r²SCAN+rVV10", "program": "our DFT code", "energy_above_hull_meV_per_atom": 0, "magnetic_order_without_4f_moments": "none"}, "notes_on_the_results": {"notes": ["Of the 13.6 that the ions add to the mean permittivity, 5.84 comes from the vibration at 128 cm⁻¹ (kinetic energy 56% Se and 44% Tm), 4.90 from that at 67 cm⁻¹ (59% Tl and 32% Se) and 1.86 from that at 43 cm⁻¹ (61% Tl, 25% Tm and 14% Se). The polar vibrations' mean frequency, weighted by what each adds and taken over inverse squares, is 74 cm⁻¹.", "The lowest optical vibration's kinetic energy is 61% Tl, 25% Tm and 14% Se, and the highest one's 100% Se.", "The structure's symmetry forbids piezoelectricity.", "The remaining notes are on the crystal's structure and ground state.", "The ground state's band edges weren't searched for again with spin–orbit coupling, so its gap with that may be too wide."]}, "run_times": {"this_property": ["Our DFT code, r²SCAN+rVV10 finite-difference Γ-point phonons with their ground state (4 atoms, 196 k-points): 39 s on 16 vCPUs (AMD EPYC).", "Our DFT code, r²SCAN DFPT permittivity and Born charges with their ground state (4 atoms, 196 k-points, 256-point k-mesh for the field's response in a reduced basis, 2,376-point k-mesh for the sum of the electric susceptibility): 4.4 min on 4 vCPUs (AMD EPYC).", "Together these used 28 vCPU-minutes."]}}